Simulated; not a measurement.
{"formula": "SrRu2As2", "space_group": "I4/mmm", "property": "band gap", "method": {"name": "HSE06, without phonons or spin–orbit coupling", "program": "dft", "known_error": "In our tests HSE06 closed several narrow gaps, of up to 0.3 eV, and an optical one of 0.75 eV. A zero can also be false where the real crystal has a lower symmetry."}, "values": {"band_gap_eV": 0.0}, "measured": ["Measured: band gap 0 eV (a metal, no gap)."], "structure": {"cell": {"a": 4.165, "c": 11.466}, "sites": [["Sr", "2a", 0, 0, 0], ["Ru", "4d", 0, 0.5, 0.25], ["As", "4e", 0, 0, 0.3565]], "relaxed_in": "r²SCAN", "starting_structure": "a calculated one from the Materials Project"}, "ground_state": {"method": "r²SCAN", "program": "dft", "energy_above_hull_meV_per_atom": 0, "band_gap_eV": 0.0, "magnetic_order": "none"}, "run_times": {"this_property": ["HSE06 single point with band energies (5 atoms, 147 k-points, bands at 4 k-points): 17 min on 16 vCPUs (AMD EPYC)."]}}